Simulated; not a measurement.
{"material": "amorphous Si₆₈H₂₀N₁₂ at 2.154 g/cm³", "nominal_atomic_percent": {"H": 20.0, "N": 12.0, "Si": 68.0}, "how_its_cells_were_made": "Learned potentials (NEPs) cooled 6 melts of about 116 atoms (starting temperature 2900 to 3300 K) at 6.3 to 28 K/ps, at the stated density. Of several coolings of each, the amorphous one of lowest energy was annealed by the learned potential PET-MAD. The amorphous ones were 6 from NEP89. VASP, in r²SCAN+rVV10 without spin, then relaxed each glass's atoms at 0 K. Springs hindered gas molecules from forming while it was hot. The density is an input. So fast a quench leaves far more dangling bonds than a real film has, and the composition may really crystallise or unmix.", "cells": 6, "density": {"method": "It's an input.", "g_per_cm3": 2.15}, "pressure": {"method": "The static pressure at that density, in r²SCAN+rVV10 by our DFT code.", "known_error": "It was within 1.5 GPa of VASP's in 19 films. It depends on the quench, and isn't a prediction of a deposited film's stress.", "gpa": 0.3}, "thermal_conductivity": {"method": "Calculated by the harmonic theory of Allen and Feldman, in r²SCAN+rVV10 without spin, by our plane-wave PAW DFT code. That relaxed each cell's atoms again at its volume, to 0.003 eV/Å, and found its force constants by perturbation theory, at 500 eV and the k-point (¼, ¼, ¼). They were interpolated to 4×4×4 wavevectors, with the long-ranged forces of the Born charges. Those forces are left out in cells 1, 3, 4 and 5, where the filled and empty levels at that k-point, which may be a defect's, lie within 0.5 eV, and the levels there are smeared by 0.05 eV. A mode's diffusivity sums its couplings to the others by the heat flux, and we gave that sum's delta function a Gaussian's standard deviation of 1.2 meV, which is four spacings of the lower half of the modes. The modes have Bose–Einstein statistics, and the structure is frozen at every temperature. Anharmonicity, the long free paths of sound waves, any electrons' heat and a film's interfaces are left out.", "known_error": "It failed its check, and can read far too low. For 17 films of silicon nitride, silicon and carbon at room temperature, it gave a median 0.7 of the measured value, and 0.4 to 1.0 for eight in ten. It told them apart no better than one constant does. Hydrogenated silicon came out at a third of the measured value, and a bulk diamond-like carbon at under a tenth. Three carbon films read 0.8 to 1.5 at room temperature, and 0.4 to 0.9 at 100 K.", "numerical_tests": "In tests on ten networks' cells, more k-points moved the value at 300 K by 1% or less, and the Born charges' forces by up to 3%. Twice the atoms raised silicon's by 11%. VASP's force constants, with our own sum, agreed within about 1% in one cell.", "cautions": ["Some of these results are doubtful; see the notes after them."], "at_300_k_w_per_m_k": 0.609, "its_standard_error_over_the_cells": 0.009, "by_cell_at_300_k_w_per_m_k": {"1": 0.577, "2": 0.618, "3": 0.606, "4": 0.591, "5": 0.626, "6": 0.634}, "thermal_diffusivity_at_300_k_mm2_per_s": 0.358, "by_temperature_w_per_m_k": {"100 K": 0.356, "150 K": 0.471, "200 K": 0.54, "250 K": 0.582, "300 K": 0.609, "400 K": 0.64, "500 K": 0.656, "600 K": 0.665}, "notes_on_the_results": {"cautions": ["In cells 2, 3, 4 and 6, halving or doubling the Gaussian changes the value at 100 K by 11 to 12%."]}}, "minimum_thermal_conductivity": {"method": "Cahill and Pohl's formula, for comparison, with the speeds of sound from Voigt's averages of VASP's r²SCAN+rVV10 elastic constants. For those a learned potential proposed how the ions follow a strain.", "known_error": "For 17 films, the value at 300 K was a median 0.75 of the measured one, and 0.55 to 1.5 for eight in ten. It told them apart no better than one constant does.", "longitudinal_and_transverse_speeds_km_per_s": [7.15, 4.18], "at_300_k_w_per_m_k": 1.1, "at_high_temperature_w_per_m_k": 1.4}, "thermodynamics": {"method": "Our harmonic sums over the same r²SCAN+rVV10 modes of our DFT code, at constant volume.", "known_error": "They weren't checked against measurements. They leave out anharmonicity, expansion, the glass transition and the configurational entropy.", "heat_capacity_j_per_g_k": {"100 K": 0.289, "150 K": 0.462, "200 K": 0.602, "250 K": 0.709, "300 K": 0.79, "400 K": 0.9, "500 K": 0.967, "600 K": 1.01}, "vibrational_entropy_at_300_k_j_per_k_and_mole_of_atoms": 15.8, "zero_point_energy_mev_per_atom": 101.0}, "vibrations": {"method": "Our sums over the same harmonic r²SCAN+rVV10 modes and Allen–Feldman diffusivities of our DFT code, with the cells pooled. A participation ratio is 1 where all atoms share a mode's energy equally.", "known_error": "They weren't checked against measurements. In four cells of various glasses, VASP's wavenumbers agreed within about 5 cm⁻¹ (root mean square). So small a cell describes the lowest band poorly, and overstates a localised mode's participation ratio.", "columns": ["per cent of the modes", "their mean diffusivity in mm²/s", "per cent of the conductivity at 300 K", "their mean participation ratio at Γ", "per cent of the infrared intensity at Γ, by the Born charges of cells 2 and 6"], "by_wavenumber_per_cm": {"0 to 200": [22.4, 0.646, 59.0, 0.41, 1.3], "200 to 400": [24.9, 0.359, 31.9, 0.39, 4.0], "400 to 600": [26.9, 0.108, 8.3, 0.24, 9.1], "600 to 800": [9.3, 0.028, 0.5, 0.05, 22.6], "800 to 1000": [8.8, 0.032, 0.3, 0.07, 48.3], "1000 to 1200": [0.9, 0.002, 0.0, 0.03, 1.7], "1400 to 1600": [0.1, 0.0, 0.0, 0.02, 0.0], "1600 to 1800": [0.1, 0.002, 0.0, 0.01, 2.0], "2000 to 2200": [4.4, 0.003, 0.0, 0.01, 8.3], "2200 to 2400": [1.5, 0.003, 0.0, 0.01, 1.7], "3200 to 3400": [0.1, 0.0, 0.0, 0.02, 0.5], "3400 to 3600": [0.3, 0.0, 0.0, 0.01, 0.4], "3600 to 3800": [0.1, 0.0, 0.0, 0.02, 0.0]}}, "run_times": ["r²SCAN+rVV10 relaxation, perturbation theory and Allen–Feldman sums in our DFT code, 4 runs (113 to 119 atoms): 1,803 to 2,227 s each on 16 vCPUs (AMD EPYC, Intel Xeon).", "r²SCAN+rVV10 relaxation, perturbation theory with a field and Allen–Feldman sums in our DFT code, 2 runs (113 to 118 atoms): 1,852 to 1,978 s each on 16 vCPUs (AMD EPYC)."]}